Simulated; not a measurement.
{"formula": "ScOCl", "space_group": "Pmmn", "property": "point defect", "of": {"defect": "O on Cl's site"}, "method": {"name": "DD-RSH-CAM supercell at one k-point, with the atoms held where r²SCAN+rVV10 left them after a search in PBEsol, and corrected for its size", "program": "VASP 6.6.1, with our DFT code for the band gap and the permittivities, and pydefect 0.10.1 for the correction"}, "notes": ["Charges from +1 to −1 were calculated, in a supercell of 48 atoms whose images lie 10.5 Å apart. There, at one mean-value k-point, away from Γ, VASP relaxed ten defect structures with PBEsol, and then, with r²SCAN+rVV10, the best at each charge that the defect held. A relaxation stops, often at its first step in the second functional, once it is predicted to gain under 4 meV more in the first or 8 meV in the second, and that gain is counted. One that runs out of steps may have up to 50 meV left. The size correction (after Kumagai and Oba) uses a static permittivity of 4.5 to 12.5 by axis.", "Only the nearest neighbours are listed, so longer bonds may be left out.", "In our tests on nine oxides of Zn, Cd or main-group metals, DD-RSH-CAM's gap was always wider than the measured one, by 0.7 eV on average. So this gap may be too wide, and levels may lie nearer one edge or both than is given.", "The remaining notes are on the crystal's structure and ground state.", "The gap in r²SCAN+rVV10 is typically 20 to 30% too narrow, by our tests."], "caution": "Some of these results are doubtful; see the notes after them.", "values": {"host_band_gap_eV": 7.84, "stable_charges": [1, 0, -1], "transition_levels": [{"charges": "+1/0", "above_valence_band_eV": 2.04, "below_conduction_band_eV": 5.8}, {"charges": "0/-1", "above_valence_band_eV": 3.2, "below_conduction_band_eV": 4.65}]}, "structure": {"origin_choice": 2, "cell": {"a": 3.46, "b": 3.941, "c": 8.097}, "sites": [["Sc", "2a", 0.25, 0.25, 0.1162], ["O", "2b", 0.25, 0.75, 0.0384], ["Cl", "2b", 0.25, 0.75, 0.6606]], "relaxed_in": "r²SCAN+rVV10", "starting_structure": "a calculated one from the Materials Cloud three-dimensional crystals database, as copied in the data set Massive Atomic Diversity"}, "ground_state": {"method": "r²SCAN+rVV10", "program": "our DFT code", "energy_above_hull_meV_per_atom": 18, "magnetic_order": "none"}, "notes_on_the_results": {"notes": ["VASP then ran DD-RSH-CAM on three of the defect's structures and on the perfect cell, with the atoms held. Those are the states that were stable in r²SCAN or might become so, and the hybrid hasn't tested any other charge. The valence-band top is the perfect cell's highest level, moved by r²SCAN's step from its k-point to the true top, and the gap of 7.8 eV is DD-RSH-CAM's by our DFT code. DD-RSH-CAM's share of exact exchange falls from 100% at short range to 29% at long range, which is the inverse of the crystal's electronic permittivity, and is half way between at 0.4 Å.", "As the Fermi level rises through the gap, the defect's charge goes from +1 to 0, then −1. (+1/0) lies 2.04 eV above the valence-band top and 5.80 eV below the conduction-band bottom. (0/−1) lies 3.20 eV above the valence-band top and 4.65 eV below the conduction-band bottom.", "Counting from the valence-band top, the study from r²SCAN+rVV10's energies, in HSE06's gap of 6.0 eV, has (+1/0) at 1.10 eV; (0/−1) at 1.62 eV. That puts (+1/0) 4.90 eV and (0/−1) 4.38 eV below HSE06's conduction-band bottom.", "At a charge of −1, it has 2 Sc at 1.90 Å, where Cl had 2 Sc at 2.50 Å, and lies 0.6 Å off the site. At a charge of 0, with one unpaired electron and 83% of the atoms' spin on one O, it has 2 Sc at 2.04 Å and 1 O at 2.36 Å, where Cl had 2 Sc at 2.50 Å, and lies 0.7 Å off the site. At a charge of +1, it has 1 O at 1.53 Å and 2 Sc at 2.04 Å, where Cl had 2 Sc at 2.50 Å, and lies 1.3 Å off the site.", "At a charge of +1, DD-RSH-CAM leaves a force of 1.7 eV/Å, net of any in the perfect cell, on an atom, so that state might gain up to some tenths of an eV by relaxing.", "The remaining notes are on the crystal's structure and ground state.", "The crystal lies 18 meV per atom above another structure of this formula, one built by analogy with a form of YOCl, in space group R-3m."], "on_the_method": {"known_error": "This sort of defect wasn't checked systematically, but donors' levels deeper than 0.1 eV were 0.4 eV from measured ones on average, and anion vacancies' 0.2 eV."}}, "run_times": {"this_property": ["Our DFT code, r²SCAN DFPT permittivity and Born charges with their ground state (6 atoms, 80 k-points, further k-points of its own for the field's response): 16 s on 4 vCPUs (AMD EPYC).", "Our DFT code, RPA@r²SCAN dielectric matrix at one q-point with its ground state (6 atoms, 4 k-points, 991 empty bands, 150 eV screening cutoff): 10 s on 16 vCPUs (Intel Xeon).", "Our DFT code, DD-RSH-CAM single point (6 atoms, 64 k-points): 25 s on 16 vCPUs (Intel Xeon).", "Our DFT code, DD-RSH-CAM's screened stand-in single point with band energies (6 atoms, 64 k-points, bands at 3 k-points): 52 s on 16 vCPUs (AMD EPYC).", "Our DFT code, r²SCAN single point, 2 runs (6 atoms): 5 s (80 k-points) and 8 s (336 k-points) on 4 vCPUs (AMD EPYC).", "Our DFT code, r²SCAN single point with band energies, 2 runs (6 atoms, 80 k-points): 5 s (bands at 4 k-points) and 9 s (bands at 127 k-points) on 4 vCPUs (AMD EPYC).", "Our DFT code, HSE06 single point with band energies (6 atoms, 64 k-points, bands at 3 k-points): 24 s on 16 vCPUs (Intel Xeon).", "Our DFT code, r²SCAN single point with band energies (6 atoms, 216 k-points, bands at 4 k-points): 6 s on 4 vCPUs (Intel Xeon).", "Our DFT code, r²SCAN DFPT Γ-point phonons, permittivity and Born charges with their ground state (6 atoms, 80 k-points, further k-points of its own for the field's response): 29 s on 4 vCPUs (Intel Xeon).", "pydefect, finite-size charge corrections, 11 runs: 2 s each on 4 vCPUs, summing to 22 s.", "Its runs, timed or not, include those on the perfect crystal, and the semilocal search for the defect's structures."]}}